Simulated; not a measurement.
{"formula": "K5CuSb2", "space_group": "R-3m", "property": "large polarons", "method": {"name": "r²SCAN+rVV10, by Fröhlich's model and Feynman's solution of it, from the band masses, the Born charges and the vibrations at Γ, with the response to a field in r²SCAN", "program": "dft", "known_error": "In our tests on six simple semiconductors and halides, the electrons' coupling lay within 20% of the value that follows from measurements in five (listed by Devreese, arXiv:cond-mat/0004497) and was half of it in CuCl (whose measured phonon we took from memory), and holes, edges of d or f bands and compounds of Pb, Bi or Po weren't tested."}, "notes": ["Spin–orbit coupling is left out. Where an edge is made of the levels of Sb, other than s levels, it can change that carrier's mass severalfold, and the other values change with the mass.", "Masses are in electron masses, at the polar phonons' energy from each band edge, and α is the Fröhlich coupling. The model leaves out short-range forces, which can trap a carrier whatever its α.", "Here k is in the reciprocal vectors of the cell that is given.", "The remaining notes are on the crystal's structure and ground state.", "The gap in r²SCAN+rVV10 is typically 20 to 30% too narrow, by our tests.", "With spin–orbit coupling a gap in r²SCAN+rVV10 is usually too narrow, so it needn't be nearer the real one than the gap without."], "caution": "Some of these results are doubtful; see the notes after them.", "values": {"electron_frohlich_coupling": 1.35, "electron_polaron_binding_meV": 19, "electron_polaron_mass_m_e": 0.28, "hole_frohlich_coupling": 4.34, "hole_polaron_binding_meV": 65, "hole_polaron_mass_m_e": null, "mean_longitudinal_polar_phonon_meV": 14}, "structure": {"cell": {"a": 5.892, "c": 27.878}, "sites": [["K", "3a", 0, 0, 0], ["K", "6c", 0, 0, 0.1364], ["K", "6c", 0, 0, 0.2834], ["Cu", "3b", 0, 0, 0.5], ["Sb", "6c", 0, 0, 0.4114]], "relaxed_in": "r²SCAN+rVV10", "starting_structure": "a calculated one from the Materials Project"}, "ground_state": {"method": "r²SCAN+rVV10", "program": "dft", "energy_above_hull_meV_per_atom": 4, "magnetic_order": "none"}, "notes_on_the_results": {"notes": ["ε∞ is 5.74 and ε₀ is 12.1, and 1/ε∞ − 1/ε₀, as a mean over directions, is 0.0904. The longitudinal polar modes that screen most lie between 9 and 18 meV.", "Electrons, at Γ: the conductivity mass is 0.22, and α uses ⟨√m⟩² = 0.22. Summed over the polar modes, α is 1.35, and with a mean phonon of 14 meV the length √(ħ/2mω) is 35.3 Å. The polaron is bound by 19.0 meV, and its mass is 0.28.", "Holes, at the zone-boundary point k = (0, 0, 1.5): the conductivity mass is 2.9, and α uses ⟨√m⟩² = 2.3, over 2 bands. Summed over the polar modes, α is 4.34, and with a mean phonon of 14 meV the length √(ħ/2mω) is 10.9 Å. The polaron is bound by 64.8 meV, and its mass is 19. With the band's anisotropy, the coupling is taken to add to the polaron's mass as α = 5.90 would in a round band. The bands' mixing, which is left out, would make the polaron heavier. By direction and band, the masses run from about 0.55 to 14 or more, so one mass stands for them only roughly. The polaron's mass counts as no value, since at so strong a coupling it rises steeply with any error in α, and the carrier may trap itself.", "With so narrow a calculated gap, ε∞ and a light band's mass can be far off, and the polarons' values with them.", "The remaining notes are on the crystal's structure and ground state.", "An estimate puts this formula's other structure higher. It rests on a stored DFT result in the DFT code's r²SCAN, shifted by a fit to the scale of the DFT code's r²SCAN+rVV10. Only the shift depends on a structure that a learned potential relaxed."]}, "run_times": {"this_property": ["r²SCAN+rVV10 finite-difference Γ-point phonons with their ground state (8 atoms, 108 k-points): 40 s on 16 vCPUs (Intel Xeon).", "r²SCAN DFPT permittivity and Born charges with their ground state (8 atoms, 108 k-points, further k-points of its own for the field's response): 21 s on 16 vCPUs (AMD EPYC).", "r²SCAN+rVV10 single point with band energies, 2 runs (8 atoms, 32 k-points, bands at 56 k-points): 8 s each on 4 vCPUs (AMD EPYC).", "Together these used 17 vCPU-minutes."]}}